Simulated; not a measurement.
{"material": "HfSSe (S–Hf–Se from the bottom) on ZrS₂, antiparallel", "series": ["One layer on ZrS₂, antiparallel, on a common lattice: the upper layer changes", "HfSSe (S–Hf–Se from the bottom) on one layer, antiparallel, on a common lattice: the lower layer changes"], "method": "Plane-wave PAW DFT in VASP, with static nuclei and a dipole correction, for a free-standing stack. It's relaxed in r²SCAN+rVV10 at 380 eV and 12×12 k-points, and again in each of rev-vdW-DF2, optB86b-vdW and LDA, on that method's own lattice. The layers are strained to one lattice, at which their tensions cancel, so there is no moiré. HSE06-D3(BJ) gives single points on the r²SCAN+rVV10 structures, at 350 eV and 9×9 k-points. Levels are generalised Kohn–Sham ones, on the mesh and the lines of symmetry, or for HSE06 on its mesh and at the main method's edges and valleys. Spin–orbit coupling is left out unless it's named, and starts with spin were tried in r²SCAN+rVV10. Each layer's type of structure is assumed, and it may never have been made in that form. The whole upper layer is shifted along the cell's long diagonal, and at each shift only its mean place in the plane is held. Each stacking keeps its symmetry, which in the hollows is threefold. Barriers and stresses are read from a Fourier series through those energies and slopes. Real bilayers switch by moving their walls, so the barrier gives no coercive field. The FFT grids are set by hand, so that compared runs share them, and VASP warns wherever one is under its accurate size.", "definitions": "In the eclipsed stacking the facing anions lie over each other, and the hollow ones are a third and two thirds of the cell's long diagonal from it. A stacking's letters are its planes' sites from the bottom, with capitals for the anions and a space between layers. Two layers are parallel if the sites run the same way from the first plane of each to its second. The binding energy is against the layers alone on the same lattice, per area of one interface, and a spacing is between the facing planes of atoms. The potential's step is the electrostatic potential in the vacuum above less that below, and so is positive where the dipole points up. An electron's vacuum level is that much higher below than above. The polarisation is the dipole per area, which is ε₀ times the step. The moved electrons are those that cross the middle of a gap as the layers are put together.", "known_errors": ["Against measurements, r²SCAN+rVV10's mean absolute error, as a share of their mean, is 16% for the steps of BN's and four dichalcogenides' parallel stacks of 2 to 6 layers (chiefly Wang et al., arXiv:2108.07659, and Cao et al., arXiv:2407.20303; 14 values, mostly too low; 18% in changes between like cases, with 13 of 16 the right way; mark met); 2.8% for a BN bilayer's steps up to 1.7 GPa (arXiv:2609.30491; 5 values, mostly too high; 13% in changes between like cases, with 10 of 10 the right way; mark met); 6% for the splittings at K between the layers of WSe₂ (2 values; 36% in changes between like cases, with 1 of 1 the right way; mark met); 7% for bilayers' shear modes (10 values, mostly too low; 29% in changes between like cases, with 4 of 4 the right way; mark met); 6% for their breathing modes (7 values, mostly too low; 48% in changes between like cases, with 5 of 5 the right way; mark met); 51% for a shear wall's width in WS₂ (Weston et al., arXiv:1911.12664, who don't define it; 1 value, too high; mark missed); 0.3% for hexagonal layers' lattice constants, against their bulk crystals' (11 values, mostly too high; 2.2% in changes between like cases, with 53 of 53 the right way; mark met); 1.6% for the distances between layers' middles, against their bulk crystals' (13 values, mostly too high; 3.4% in changes between like cases, with 67 of 67 the right way; mark met). The marks are our own, and were set beforehand.", "Barriers and binding energies weren't checked against measurements. In an early sample of these bilayers, the bridge's energy differs from the RPA's by 6% (40 cases, and 30% at worst) in r²SCAN+rVV10, and by 77% (40 cases, mostly above, and 124% at worst) in HSE06-D3(BJ). Neither the RPA nor HSE06-D3(BJ) has its own spacings, on which that energy depends steeply.", "The LDA has no long-range dispersion. Its binding energies in an early sample of bilayers differ from r²SCAN+rVV10's by 34% (144 cases, mostly below, and 50% at worst).", "In an early sample, Quantum ESPRESSO differs from VASP by 7% (47 cases, mostly below, and at worst −9.9 against +1.9 mV) in the step, and 11% (56 cases, mostly below, and 18% at worst) in the bridge's energy. Each such percentage is the sum of the differences' sizes over the sum of the values'. A later case can differ by more than the sample's worst.", "A Janus layer's own step differs between the codes through Quantum ESPRESSO's potentials, which were made for PBE. In one MoSSe layer its step is 11% under VASP's with PseudoDojo's and 5% over with SG15's, while harder potentials move VASP's by under 2%.", "Band edges and gaps weren't checked against measurements. These methods' gaps, HSE06's included, are usually under a free layer's quasiparticle gap."], "layers_from_the_bottom": [{"layer": "ZrS₂", "structure": "octahedral (T)", "r²SCAN+rVV10": {"own_lattice_constant_A": 3.677, "strain_percent": 0.14, "size_of_its_own_step_V": 0.0}}, {"layer": "HfSSe (S–Hf–Se from the bottom)", "structure": "octahedral (T)", "r²SCAN+rVV10": {"own_lattice_constant_A": 3.687, "strain_percent": -0.14, "size_of_its_own_step_V": 0.052}}], "symmetry": "The two hollow stackings aren't related by symmetry, so they can differ in energy, and their dipoles needn't be opposite.", "lattice_constant_A": {"r²SCAN+rVV10": 3.682, "rev-vdW-DF2": 3.667, "optB86b-vdW": 3.662, "LDA": 3.613}, "binding_energy_in_the_lower_hollow_meV_per_A2": {"r²SCAN+rVV10": 16.09, "LDA": 10.64}, "stackings": {"first hollow": {"sites": "AbC AcB", "spacing_A": {"r²SCAN+rVV10": 3.076, "rev-vdW-DF2": 2.998, "optB86b-vdW": 3.006, "LDA": 2.872}, "potential's_step_mV": {"r²SCAN+rVV10": -7.5, "rev-vdW-DF2": 47.9, "optB86b-vdW": 54.6, "LDA": 46.3, "HSE06-D3(BJ)": -15.1}, "upward_force_left_on_the_upper_layer_eV_per_A_per_cell": {"HSE06-D3(BJ)": -0.109}, "electrons_moved_up_1e12_per_cm2": {"r²SCAN+rVV10": [-1.18]}, "shear_mode_of_rigid_layers_per_cm": {"r²SCAN+rVV10": 14.7, "rev-vdW-DF2": 14.8, "optB86b-vdW": 14.7, "LDA": 14.3}, "breathing_mode_of_rigid_layers_per_cm": {"r²SCAN+rVV10": 33.7, "rev-vdW-DF2": 34.8, "optB86b-vdW": 34.5, "LDA": 36.0}, "gap_eV": {"r²SCAN+rVV10": 0.856, "rev-vdW-DF2": 0.461, "optB86b-vdW": 0.455, "LDA": 0.299, "HSE06": 1.259}, "valence_and_conduction_edges_against_the_vacuum_above_eV": {"r²SCAN+rVV10": [-6.145, -5.289], "rev-vdW-DF2": [-5.896, -5.436], "optB86b-vdW": [-5.848, -5.394], "LDA": [-5.811, -5.512], "HSE06": [-6.363, -5.104]}, "their_places": {"r²SCAN+rVV10": ["Γ, with 0% and 100% on the layers from the bottom", "M, with 99% and 1% on the layers from the bottom"], "rev-vdW-DF2 with spin–orbit coupling": ["Γ, with 0% and 100% on the layers from the bottom", "M, with 99% and 1% on the layers from the bottom"], "HSE06": ["Γ, with 0% and 100% on the layers from the bottom", "M, with 99% and 1% on the layers from the bottom"]}}, "second hollow": {"sites": "AbC BaC", "energy_over_the_first_hollow_meV_per_cell": {"r²SCAN+rVV10": 1.09, "rev-vdW-DF2": 1.31, "optB86b-vdW": 1.26, "LDA": 2.03, "HSE06-D3(BJ)": 1.93}, "spacing_A": {"r²SCAN+rVV10": 3.084, "rev-vdW-DF2": 3.008, "optB86b-vdW": 3.016, "LDA": 2.883}, "potential's_step_mV": {"r²SCAN+rVV10": -52.1, "rev-vdW-DF2": -24.2, "optB86b-vdW": -16.8, "LDA": -61.7, "HSE06-D3(BJ)": -43.4}, "upward_force_left_on_the_upper_layer_eV_per_A_per_cell": {"HSE06-D3(BJ)": -0.107}, "electrons_moved_up_1e12_per_cm2": {"r²SCAN+rVV10": [-0.07]}, "shear_mode_of_rigid_layers_per_cm": {"r²SCAN+rVV10": 14.4, "rev-vdW-DF2": 14.3, "optB86b-vdW": 14.3, "LDA": 13.6}, "breathing_mode_of_rigid_layers_per_cm": {"r²SCAN+rVV10": 33.7, "rev-vdW-DF2": 34.8, "optB86b-vdW": 34.5, "LDA": 36.1}, "gap_eV": {"r²SCAN+rVV10": 0.817, "LDA": 0.203, "HSE06": 1.234}, "valence_and_conduction_edges_against_the_vacuum_above_eV": {"r²SCAN+rVV10": [-6.149, -5.332], "LDA": [-5.819, -5.616], "HSE06": [-6.365, -5.131]}, "their_places": {"r²SCAN+rVV10": ["Γ, with 0% and 100% on the layers from the bottom", "M, with 99% and 1% on the layers from the bottom"], "rev-vdW-DF2 with spin–orbit coupling": ["Γ, with 0% and 100% on the layers from the bottom", "M, with 98% and 2% on the layers from the bottom"], "HSE06": ["Γ, with 0% and 100% on the layers from the bottom", "M, with 97% and 3% on the layers from the bottom"]}}, "bridge": {"sites": "midway between the hollows", "energy_over_the_first_hollow_meV_per_cell": {"r²SCAN+rVV10": 12.67, "LDA": 11.34, "HSE06-D3(BJ)": 19.72}, "spacing_A": {"r²SCAN+rVV10": 3.161, "LDA": 2.956}, "potential's_step_mV": {"r²SCAN+rVV10": -26.6, "LDA": -2.0, "HSE06-D3(BJ)": -26.6}, "upward_force_left_on_the_upper_layer_eV_per_A_per_cell": {"HSE06-D3(BJ)": -0.103}}, "eclipsed": {"sites": "AbC CbA", "energy_over_the_first_hollow_meV_per_cell": {"r²SCAN+rVV10": 63.09, "optB86b-vdW": 61.34, "LDA": 47.11, "HSE06-D3(BJ)": 100.02}, "spacing_A": {"r²SCAN+rVV10": 3.578, "rev-vdW-DF2": 3.465, "optB86b-vdW": 3.469, "LDA": 3.332}, "potential's_step_mV": {"r²SCAN+rVV10": -18.9, "rev-vdW-DF2": 26.9, "optB86b-vdW": 33.4, "LDA": 9.7, "HSE06-D3(BJ)": -19.8}, "upward_force_left_on_the_upper_layer_eV_per_A_per_cell": {"HSE06-D3(BJ)": -0.093}}}, "sliding_between_the_hollows": {"change_in_the_step_from_the_first_to_the_second_mV": {"r²SCAN+rVV10": -44.6, "rev-vdW-DF2": -72.1, "optB86b-vdW": -71.4, "LDA": -108.0, "HSE06-D3(BJ)": -28.3}, "half_the_change_in_polarisation_pC_per_m": {"r²SCAN+rVV10": 0.197, "rev-vdW-DF2": 0.319, "optB86b-vdW": 0.316, "LDA": 0.478, "HSE06-D3(BJ)": 0.125}, "methods_agree_on_that_change's_sign": "yes", "methods_agree_on_the_lower_hollow": "yes", "barrier_from_the_lower_hollow_meV_per_cell": {"r²SCAN+rVV10": 12.67, "LDA": 11.36}, "barrier_from_the_lower_hollow_meV_per_A2": {"r²SCAN+rVV10": 1.079, "LDA": 1.005}, "barrier_from_the_higher_hollow_meV_per_cell": {"r²SCAN+rVV10": 11.58, "LDA": 9.33}, "largest_shear_stress_out_of_the_lower_hollow_MPa": {"r²SCAN+rVV10": 252.0, "optB86b-vdW": 251.0, "LDA": 238.0}}, "r²SCAN+rVV10_along_the_long_diagonal": {"shift_from_the_eclipsed_stacking_A": [0.0, 1.063, 2.126, 2.657, 3.188, 3.72, 4.251, 5.314], "energy_meV_per_cell": [63.09, 38.09, 0.0, 7.02, 12.67, 7.71, 1.09, 38.23], "spacing_A": [3.578, 3.358, 3.076, 3.121, 3.161, 3.126, 3.084, 3.359], "potential's_step_mV": [-18.9, -14.7, -7.5, -11.6, -26.6, -44.3, -52.1, -27.7]}, "r²SCAN+rVV10_structure_in_the_first_hollow": {"cell_A": [[3.1885, -1.8409, 0.0], [3.1885, 1.8409, 0.0], [0.0, 0.0, 24.0]], "fractional_positions": {"S": "0.0000 0.0000 0.3134; 0.6667 0.6667 0.4334; 0.0000 0.0000 0.5616", "Zr": "0.3333 0.3333 0.3734", "Hf": "0.6667 0.6667 0.6195", "Se": "0.3333 0.3333 0.6865"}}, "run_times": ["r²SCAN+rVV10 relaxation in VASP, 15 runs (3 to 6 atoms): 47 to 685 s each on 8 vCPUs (AMD EPYC, Intel Xeon).", "r²SCAN+rVV10 relaxation in VASP, 6 runs (6 atoms): 405 to 531 s each on 16 vCPUs (AMD EPYC, Intel Xeon).", "r²SCAN+rVV10 single point and bands in VASP, 2 runs (6 atoms): 268 to 305 s each on 16 vCPUs (AMD EPYC, Intel Xeon).", "r²SCAN+rVV10 single points in VASP, 2 runs (6 atoms): 595 to 665 s each on 8 vCPUs (AMD EPYC).", "rev-vdW-DF2 relaxation in VASP, 18 runs (3 to 6 atoms): 35 to 819 s each on 8 vCPUs (AMD EPYC, Intel Xeon).", "rev-vdW-DF2 single point and bands in VASP, 2 runs (6 atoms): 216 to 239 s each on 8 vCPUs (AMD EPYC).", "rev-vdW-DF2 single point and bands with spin–orbit coupling in VASP, 2 runs (6 atoms): 373 to 491 s each on 16 vCPUs (AMD EPYC).", "rev-vdW-DF2 single points in VASP, 2 runs (6 atoms): 347 to 374 s each on 8 vCPUs (AMD EPYC).", "optB86b-vdW relaxation in VASP, 18 runs (3 to 6 atoms): 28 to 1,078 s each on 8 vCPUs (AMD EPYC, Intel Xeon).", "optB86b-vdW single point and bands in VASP, 2 runs (6 atoms): 115 to 222 s each on 8 vCPUs (AMD EPYC).", "optB86b-vdW single points in VASP, 2 runs (6 atoms): 310 to 396 s each on 8 vCPUs (AMD EPYC).", "LDA relaxation in VASP, 18 runs (3 to 6 atoms): 13 to 832 s each on 8 vCPUs (AMD EPYC, Intel Xeon).", "LDA single point and bands in VASP, 2 runs (6 atoms): 150 to 229 s each on 8 vCPUs (AMD EPYC).", "LDA single points in VASP, 2 runs (6 atoms): 233 to 240 s each on 8 vCPUs (AMD EPYC).", "HSE06-D3(BJ) single point in VASP, 4 runs (6 atoms): 806 to 2,188 s each on 32 vCPUs (AMD EPYC, Intel Xeon).", "r²SCAN+rVV10 single points with spin in VASP, 2 runs (6 atoms): 457 to 603 s each on 8 vCPUs (AMD EPYC, Intel Xeon).", "r²SCAN+rVV10 single points of the layers, together and alone, in VASP, 2 runs (6 atoms): 234 to 279 s each on 8 vCPUs (AMD EPYC)."]}